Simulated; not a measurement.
{"material": "A free film of antipolar orthorhombic (Pbca) ZrO2 with (011) faces, 7 layers of cations thick, at its crystal's own lattice, bare", "series": ["A free film of antipolar orthorhombic (Pbca) ZrO2 with (011) faces, at its crystal's own lattice, bare. What changes is the thickness.", "A free film of ZrO2 with faces that come from the fluorite cube's {110}, 7 layers of cations thick, at its crystal's own lattice, bare. What changes is the phase and its face.", "A free film of a compound in the phase antipolar orthorhombic (Pbca) with (011) faces, 7 layers of cations thick, at its crystal's own lattice, bare. What changes is the compound."], "method": "Plane-wave PAW DFT in VASP 6.6.1, with static nuclei and a 600 eV cutoff, on a neutral periodic film of Zr28O56 with 14 Å of vacuum and a dipole correction. It was cut from the crystal's r²SCAN+rVV10 structure (indexed on a cell of 10.068, 5.263 and 5.085 Å at 90.0°, 90.0° and 90.0°), with a face of 7.318 × 10.068 Å at 90.0°. Energies are on a 1×1 k-mesh that is shifted off Γ. Levels are on a 2×2 one with Γ, which can miss a band's edge, and so are HSE06's energies, as differences from r²SCAN+rVV10's. One-shot HSE06 is HSE06's energy and levels on r²SCAN+rVV10's orbitals, without self-consistency. There is no vibrational energy, substrate or electrode. The learned potential PET-MAD, with an electrostatic term of ours, relaxed 1435 arrangements of a face on 4 cuts of the crystal, with the inside held, and then 63 whole films. It also relaxed 17 starts made from the forms that like films take at another thickness or strain, in a smaller cell or in a like compound. With steps from PET-MAD, r²SCAN+rVV10 relaxed 7 structures, and this is the lowest that keeps the phase. The others ended +0.39, +0.48, +0.99, +1.28, +1.54 and +1.76 eV from it. No larger cell was searched, and no other phase unless this film or a like one fell into it. Every atom was free, with no symmetry. The other functionals' values are single points on that structure and on its crystal's. By our own marks, a film keeps its phase if at most a twentieth of its middle layers' bonds break, as few are new, and as vectors they lie within 0.35 Å of the crystal's on average. A bond that moves by over 1.2 Å counts as broken.", "known_errors": ["r²SCAN+rVV10's bare surface energies, as means over Wulff shapes, against 17 measured on oxides, nearly all by calorimetry on powders: 28% off on average (our mark is 25%), and 7 are too large in size; the changes between them are 79% off (mark 50%), and 37 of 49 go the right way. This missed our marks. The measurements disagree too: monoclinic ZrO2 has 3.45 J/m² by its heat of solution (Radha et al., 2009), and 1.93 by that of adsorbing water (Drazin and Castro, 2015).", "r²SCAN+rVV10's shifts of the outer atoms, against 18 from diffraction on TiO2, Al2O3, MgO and ZnO: 64% off on average (our mark is 40%), and 12 are too large in size; 16 of 18 have the right sign. This missed our marks.", "The crystals' ionisation energies in HSE06, one-shot or self-consistent, against 9 from photoemission on oxides and GaN: 7% off on average (our mark is 10%), and 3 are too large in size; the changes between them are 71% off (mark 50%), and 24 of 27 go the right way. This missed our marks.", "A search with twice the effort, from another seed, found a lower form, by over 0.02 J/m², in 0 of 40 bare films that keep their phase. The largest gain was 0.00 J/m², or 0% of their mean surface energy.", "The records give the forms so found, but a film with no such start may have missed as much.", "In PBEsol, Quantum ESPRESSO's energies for each area differ from VASP's by 1.1% on average, in 82 of our bare films.", "On average over the 319 of our bare ZrO2 films that had both, one-shot HSE06 differs from self-consistent HSE06 by 0.2% in the energy for each area, +0.05 eV (+0.6%) in the ionisation energy and +0.12 eV (+2.4%) in the gap."], "doubts": ["It was cut through a plane of cations, which left at least one face grooved or stepped, with its outer plane only partly filled. Its layers here are equal groups of cations in order of their heights as cut, and one may span two planes."], "thickness_at_the_crystal's_density_nm": 1.28, "r²SCAN+rVV10_phase": "Of the 126 bonds that its middle has as cut, it has broken 0, and it has made 0 new. As vectors they lie 0.11 Å from the crystal's. The coordination there is 6.8. So it keeps its phase.", "energies": {"about": "The film's energy over that of its crystal, for the area of its two faces, so it's their mean.", "surface_energy_J_per_m2": {"r²SCAN+rVV10": 1.804, "r²SCAN": 1.541, "PBEsol": 1.45, "LDA": 1.706, "one-shot HSE06": 1.414, "spread_as_percent_of_the_main_value": 22}, "the_compound's_usual_phase": "monoclinic (P2₁/c)", "the_film's_energy_over_that_phase's_crystal_meV_per_cation": {"r²SCAN+rVV10": 613.7, "r²SCAN": 546.0, "PBEsol": 517.3, "LDA": 586.9, "one-shot HSE06": 518.8}, "its_own_crystal's_part_of_that_meV_per_cation": {"r²SCAN+rVV10": 21.0, "r²SCAN": 39.8, "PBEsol": 41.0, "LDA": 26.4, "one-shot HSE06": 54.5}}, "r²SCAN+rVV10_stress": {"about": "The film's stress beyond its crystal's, as the mean of its two faces. It's positive where a face would shrink, and x is along the cell's first axis.", "surface_stress_N_per_m": {"xx": 2.83, "yy": 0.3, "xy": -0.16}}, "levels_eV": {"the_top's_vacuum_over_the_bottom's": {"r²SCAN+rVV10": 0.0, "r²SCAN": 0.0, "PBEsol": 0.0, "LDA": 0.0}, "about_the_edges": "Against the vacuum beside each face. The film's own edges are its last filled and first empty levels, wherever in the film they lie. The crystal's edges are those of the bulk, placed by the mean potential at the middle layers' cations, so they leave out surface states and confinement.", "the_film's_own_edges": {"r²SCAN+rVV10": {"top": {"ionisation_energy": 6.67, "electron_affinity": 2.75}, "bottom": {"ionisation_energy": 6.67, "electron_affinity": 2.75}, "gap": 3.92}, "one-shot HSE06": {"top": {"ionisation_energy": 7.44, "electron_affinity": 2.3}, "bottom": {"ionisation_energy": 7.44, "electron_affinity": 2.3}, "gap": 5.14}}, "the_crystal's_edges": {"r²SCAN+rVV10": {"top": {"ionisation_energy": 7.07, "electron_affinity": 2.77}, "bottom": {"ionisation_energy": 7.07, "electron_affinity": 2.77}, "gap": 4.3}, "one-shot HSE06": {"top": {"ionisation_energy": 7.82, "electron_affinity": 2.31}, "bottom": {"ionisation_energy": 7.82, "electron_affinity": 2.31}, "gap": 5.51}}}, "r²SCAN+rVV10_structure": {"about": "Coordinations are Hoppe's effective ones, with their weighted bond lengths. An anion's charge is Bader's, with its hydrogens'. A face's anions are those down to 1.2 Å under its outer layer of cations.", "space_group_within_0.05_A": "P-1", "its_cut_leaves_two_like_faces": true, "the_crystal": {"coordination": 6.8, "bond_A": 2.151, "bader_charge_e": 2.68, "anions": ["8 O on 3 cations at 2.12 Å, -1.33 e", "8 O on 4 cations at 2.19 Å, -1.35 e"]}, "layers_of_cations_from_the_top": {"coordination": [5.0, 6.3, 6.8, 6.8, 6.8, 6.3, 5.0], "bond_A": [2.085, 2.126, 2.148, 2.148, 2.148, 2.126, 2.085], "bader_charge_e": [2.62, 2.65, 2.68, 2.68, 2.68, 2.65, 2.62]}, "each_face's_anions_and_any_foreign_ones_inside": {"top": ["4 O on 2 cations at 2.01 Å, -1.27 e", "5 O on 3 cations at 2.15 Å, -1.33 e", "2 O on 4 cations at 2.17 Å, -1.35 e"], "bottom": ["4 O on 2 cations at 2.01 Å, -1.27 e", "5 O on 3 cations at 2.15 Å, -1.33 e", "2 O on 4 cations at 2.17 Å, -1.35 e"]}, "cell_A": [[7.318, 0.0, 0.0], [0.0, 10.068, 0.0], [0.0, 0.0, 28.6]], "fractional_positions": {"O": "0.0180 0.3347 0.7550; 0.5209 0.5033 0.7247; 0.4009 0.2288 0.7225; 0.9681 0.5595 0.7169; 0.7646 0.2249 0.6926; 0.2314 0.0357 0.6609; 0.2548 0.5229 0.6608; 0.7303 0.9983 0.6598; 0.1206 0.2979 0.6596; 0.3917 0.7881 0.6586; 0.7511 0.4747 0.6553; 0.7575 0.7247 0.6372; 0.4958 0.2878 0.6256; 0.9903 0.9765 0.5988; 0.4876 0.0263 0.5974; 0.1162 0.7147 0.5959; 0.8734 0.2131 0.5950; 0.4847 0.5233 0.5948; 0.9872 0.4785 0.5919; 0.4934 0.7898 0.5657; 0.2345 0.2123 0.5621; 0.7358 0.5243 0.5333; 0.2408 0.4799 0.5330; 0.8571 0.7923 0.5330; 0.2247 0.9757 0.5315; 0.7258 0.0243 0.5314; 0.6027 0.2887 0.5312; 0.9722 0.2886 0.5011; 0.2327 0.7117 0.4989; 0.6022 0.7116 0.4687; 0.4792 0.9761 0.4686; 0.9803 0.0245 0.4685; 0.3479 0.2080 0.4670; 0.9641 0.5203 0.4670; 0.4691 0.4760 0.4667; 0.9704 0.7880 0.4378; 0.7117 0.2105 0.4343; 0.2178 0.5218 0.4081; 0.7204 0.4769 0.4052; 0.3317 0.7872 0.4049; 0.0889 0.2856 0.4041; 0.7174 0.9740 0.4026; 0.2147 0.0237 0.4012; 0.7093 0.7124 0.3743; 0.4475 0.2756 0.3628; 0.4540 0.5256 0.3447; 0.8133 0.2121 0.3414; 0.0844 0.7023 0.3404; 0.4747 0.0020 0.3402; 0.9503 0.4773 0.3392; 0.9736 0.9646 0.3391; 0.4404 0.7753 0.3074; 0.2378 0.4402 0.2831; 0.8041 0.7718 0.2775; 0.6843 0.4971 0.2753; 0.1868 0.6651 0.2450", "Zr": "0.7838 0.4039 0.7230; 0.2369 0.3820 0.7188; 0.5038 0.1273 0.6673; 0.5113 0.6136 0.6620; 0.9685 0.1204 0.6541; 0.9804 0.6064 0.6497; 0.2631 0.8903 0.6063; 0.2582 0.3833 0.5994; 0.7169 0.8923 0.5956; 0.7212 0.3827 0.5886; 0.9994 0.1107 0.5363; 0.0025 0.6224 0.5340; 0.4672 0.6201 0.5279; 0.4601 0.1124 0.5271; 0.7448 0.8879 0.4729; 0.7375 0.3801 0.4721; 0.2022 0.3779 0.4660; 0.2057 0.8895 0.4637; 0.4838 0.6176 0.4114; 0.4882 0.1079 0.4044; 0.9468 0.6169 0.4006; 0.9421 0.1100 0.3937; 0.2246 0.3939 0.3502; 0.2362 0.8798 0.3458; 0.6937 0.3865 0.3380; 0.7009 0.8729 0.3327; 0.9677 0.6184 0.2812; 0.4213 0.5962 0.2770"}}, "run_times": ["a crystal's r²SCAN+rVV10 relaxation in VASP, with steps from PET-MAD, 2 runs (12 to 24 atoms): 274 to 554 s each on 16 vCPUs (AMD EPYC).", "a search of the faces with the learned potential PET-MAD, 5 runs (84 atoms): 288 to 734 s each on 16 vCPUs (AMD EPYC, Intel Xeon).", "a film's r²SCAN+rVV10 relaxation in VASP, with steps from PET-MAD, 7 runs (84 atoms): 889 to 1,528 s each on 16 vCPUs (AMD EPYC).", "relaxations with the learned potential PET-MAD, 3 runs (84 atoms): 43 to 89 s each on 8 vCPUs (AMD EPYC, Intel Xeon).", "a film's single points in VASP, in r²SCAN+rVV10, r²SCAN, PBEsol and the LDA, with Bader's charges by critic2 (84 atoms): 2,261 s on 16 vCPUs (Intel Xeon).", "a film's one-shot HSE06 single point in VASP, after one in r²SCAN+rVV10 (84 atoms): 2,580 s on 32 vCPUs (Intel Xeon).", "a crystal's single points in VASP, in r²SCAN+rVV10, r²SCAN, PBEsol and the LDA, with Bader's charges by critic2 (24 atoms): 344 s on 8 vCPUs (Intel Xeon).", "a crystal's one-shot HSE06 single point in VASP, after one in r²SCAN+rVV10, 2 runs (24 atoms): 330 to 662 s each on 16 vCPUs (AMD EPYC).", "a crystal's single points in VASP, in r²SCAN+rVV10, r²SCAN, PBEsol and the LDA, with Bader's charges by critic2, 2 runs (12 to 24 atoms): 179 to 523 s each on 16 vCPUs (AMD EPYC).", "a crystal's one-shot HSE06 single point in VASP, after one in r²SCAN+rVV10 (12 atoms): 197 s on 8 vCPUs (AMD EPYC)."]}